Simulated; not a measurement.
{"material": "amorphous B₁O₀.₉₁N₀.₃₉ on 4H-SiC", "family": "amorphous insulators on GaN and silicon carbide", "design": {"channel": "4H-SiC", "host": "B", "guest": null, "share": 0.4, "nitrogen": 0.3}, "what": "one cell of amorphous B₁O₀.₉₁N₀.₃₉", "formula": "B59N23O54", "method": "Quenched from the melt with the learned potential PET-MAD, which also gave the vibrations, and relaxed with its cell in r²SCAN (our DFT code). The gap with vibrations is from one snapshot, so its difference from the gap at rest is noisy. A gap is at Γ. It passes over one filled level for every 20 anions, and up to as many empty ones that are spread over fewer than ten atoms. The optical permittivity is from r²SCAN in VASP.", "check_against_measurements": {"summary": "Barriers for holes were compared with 18 photoemission values from three groups, mostly of simple oxides on GaN. A change of insulator within one group's values was 0.63 eV off, against 1.03 eV for predicting no change, but among the metal oxides alone it was hardly better than predicting no change. Barriers for electrons failed the same check (1.6 eV off, no better than no change), and oxynitrides, the interface's own dipole and the other properties are unchecked.", "properties": {"barrier for holes": {"bar": "missed, with an error in a change of 0.63 eV, where 0.5 was allowed and predicting no change gives 1.03", "least_change_taken_as_resolved": "0.65 eV"}}, "failed": {"barrier for electrons": "an error in a change of 1.63 eV, against a bar of 0.50 and 1.60 for predicting no change"}}, "known_limit": "Against 12 measured cases on GaN and SiC, ten of this method's conduction edges were within about 0.8 eV, as often high as low. MgO's was about 3 eV too low, and that of an oxide of Al and Ti 1.5 eV too high. So a change in the barrier for electrons between insulators was no better than predicting none.", "caveats": ["By our own rule, a cell is partly crystallised if its cations' strongest Bragg peak is over half a perfect crystal's. Glassy ones have 0.15 to 0.4 of it, and some lie between.", "The hybrid's gaps of these glasses can miss those of real films by about 2 eV either way. Silica's is 9.9 eV against a measured 8.9 (Afanas'ev and Stesmans, 2000), and MgO's barriers on GaN are 2.3 eV for holes and 0.1 for electrons, against a measured 1.2 and 2.8 (Supardan and colleagues, 2019)."], "quench_ps": 13.8, "partly_crystallised": false, "density_g_cm3": 1.728, "optical_permittivity_zz": 2.349, "gap_ev": {"r2scan": 5.008, "hse06": 5.964, "dielectric_dependent_pbe0": 8.453, "dielectric_dependent_pbe0_with_vibrations": 8.218}, "cations": {"B": {"anions_around": 2.983, "median_bond_angstrom": 1.393}}, "largest_force_left_ev_angstrom": 0.038, "structure_from_learned_potential": {"lattice_angstrom": [[12.146, 0.0, 0.0], [0.0, 12.146, 0.0], [0.0, 0.0, 12.146]], "sites_fractional": [["B", 0.8909, 0.3034, 0.0786], ["B", 0.8111, 0.8069, 0.2854], ["B", 0.3376, 0.9849, 0.1013], ["N", 0.5622, 0.8668, 0.6899], ["B", 0.6111, 0.7161, 0.1573], ["B", 0.1595, 0.7325, 0.8516], ["B", 0.6497, 0.5149, 0.8637], ["O", 0.7561, 0.3072, 0.3076], ["N", 0.6578, 0.9997, 0.4521], ["O", 0.5759, 0.3732, 0.6594], ["B", 0.7767, 0.8238, 0.0855], ["N", 0.942, 0.4574, 0.8623], ["O", 0.2329, 0.448, 0.0541], ["O", 0.3758, 0.9688, 0.6601], ["B", 0.7379, 0.6045, 0.2863], ["B", 0.0545, 0.6332, 0.183], ["O", 0.0876, 0.0355, 0.5696], ["B", 0.0308, 0.4297, 0.7838], ["O", 0.2121, 0.8188, 0.8982], ["O", 0.8198, 0.8625, 0.989], ["B", 0.7485, 0.7083, 0.5634], ["B", 0.1912, 0.9832, 0.2375], ["N", 0.9324, 0.5959, 0.7214], ["B", 0.2138, 0.5219, 0.849], ["O", 0.5695, 0.9007, 0.3042], ["B", 0.1891, 0.7677, 0.2544], ["B", 0.3192, 0.4284, 0.9851], ["B", 0.091, 0.1423, 0.2912], ["O", 0.0953, 0.7343, 0.2005], ["B", 0.5982, 0.2115, 0.1031], ["O", 0.0065, 0.3602, 0.6967], ["O", 0.1951, 0.013, 0.7302], ["O", 0.3205, 0.1536, 0.6914], ["O", 0.5853, 0.5985, 0.8181], ["B", 0.4826, 0.9611, 0.2569], ["O", 0.8196, 0.0294, 0.5689], ["N", 0.6078, 0.425, 0.9311], ["O", 0.9579, 0.4792, 0.5482], ["B", 0.8714, 0.5332, 0.8036], ["B", 0.4803, 0.3855, 0.5953], ["O", 0.2977, 0.2371, 0.0993], ["B", 0.6336, 0.7999, 0.6277], ["O", 0.8559, 0.2354, 0.1581], ["B", 0.2387, 0.1645, 0.1613], ["O", 0.2605, 0.6993, 0.3077], ["N", 0.4198, 0.3685, 0.0158], ["B", 0.8773, 0.6756, 0.4145], ["B", 0.4081, 0.2217, 0.6799], ["O", 0.7581, 0.5011, 0.332], ["O", 0.6315, 0.4166, 0.2076], ["B", 0.9977, 0.4999, 0.1296], ["B", 0.0205, 0.0148, 0.9564], ["O", 0.8245, 0.9402, 0.8086], ["O", 0.834, 0.8392, 0.1807], ["O", 0.1516, 0.2079, 0.2225], ["B", 0.4031, 0.2693, 0.0788], ["B", 0.7167, 0.0655, 0.5247], ["B", 0.7952, 0.1114, 0.6424], ["O", 0.6686, 0.1809, 0.1857], ["B", 0.2077, 0.918, 0.9554], ["B", 0.3839, 0.4892, 0.4491], ["B", 0.5169, 0.4388, 0.0104], ["O", 0.1509, 0.2675, 0.4723], ["B", 0.9207, 0.3949, 0.9581], ["O", 0.9624, 0.2884, 0.5203], ["N", 0.4645, 0.9073, 0.8374], ["O", 0.5041, 0.7423, 0.1728], ["B", 0.5731, 0.9939, 0.3728], ["N", 0.2605, 0.0497, 0.1679], ["O", 0.6629, 0.8516, 0.875], ["B", 0.2159, 0.4982, 0.1536], ["O", 0.6403, 0.2382, 0.0011], ["N", 0.7549, 0.5454, 0.812], ["B", 0.7647, 0.2068, 0.7939], ["B", 0.4617, 0.826, 0.1108], ["O", 0.4829, 0.052, 0.3304], ["B", 0.0886, 0.939, 0.5214], ["B", 0.7195, 0.8912, 0.4453], ["N", 0.6514, 0.6154, 0.2077], ["N", 0.6944, 0.8074, 0.5223], ["O", 0.505, 0.2073, 0.7382], ["B", 0.7597, 0.2385, 0.2178], ["O", 0.9855, 0.6956, 0.4059], ["N", 0.2904, 0.4225, 0.4439], ["O", 0.3037, 0.5296, 0.2162], ["O", 0.2161, 0.8755, 0.2509], ["B", 0.4078, 0.8909, 0.9386], ["O", 0.1373, 0.4595, 0.795], ["B", 0.2973, 0.0443, 0.6947], ["O", 0.2076, 0.6311, 0.8677], ["N", 0.1038, 0.5235, 0.1814], ["O", 0.7974, 0.8869, 0.3637], ["O", 0.4723, 0.4676, 0.5213], ["B", 0.3161, 0.6021, 0.3022], ["B", 0.2222, 0.3457, 0.4582], ["O", 0.9983, 0.01, 0.7429], ["N", 0.689, 0.6966, 0.6656], ["B", 0.5749, 0.8681, 0.8108], ["B", 0.9589, 0.577, 0.6055], ["B", 0.6804, 0.6237, 0.7559], ["O", 0.4506, 0.8076, 0.0019], ["N", 0.8339, 0.1327, 0.7519], ["O", 0.5261, 0.5239, 0.0833], ["B", 0.0457, 0.7352, 0.4979], ["B", 0.0909, 0.0224, 0.6874], ["O", 0.9501, 0.6053, 0.1407], ["O", 0.7011, 0.1592, 0.591], ["O", 0.4881, 0.207, 0.1205], ["O", 0.8327, 0.6487, 0.5187], ["O", 0.0677, 0.7449, 0.7877], ["O", 0.8671, 0.2921, 0.9647], ["B", 0.586, 0.2852, 0.7274], ["N", 0.1104, 0.9703, 0.9864], ["B", 0.7137, 0.4093, 0.2868], ["B", 0.0183, 0.68, 0.7114], ["O", 0.6736, 0.7791, 0.0888], ["B", 0.6443, 0.3136, 0.9194], ["B", 0.6003, 0.5188, 0.1677], ["O", 0.0133, 0.1867, 0.3613], ["N", 0.4291, 0.9312, 0.1582], ["N", 0.0376, 0.6687, 0.5936], ["B", 0.9015, 0.0301, 0.8079], ["O", 0.3932, 0.5799, 0.3827], ["N", 0.3185, 0.9557, 0.9881], ["B", 0.4551, 0.918, 0.7189], ["O", 0.1066, 0.0313, 0.2958], ["B", 0.9759, 0.3771, 0.5904], ["N", 0.0925, 0.8398, 0.4897], ["B", 0.0385, 0.2478, 0.4503], ["N", 0.9483, 0.4084, 0.0741], ["N", 0.8048, 0.6929, 0.3224], ["N", 0.6806, 0.2762, 0.8087], ["O", 0.3975, 0.3096, 0.6115], ["O", 0.3087, 0.4664, 0.8802], ["O", 0.9324, 0.0634, 0.9204], ["B", 0.7708, 0.8859, 0.8896]]}, "structure_after_r2scan": {"lattice_angstrom": [[11.736, -0.461, -0.021], [-0.461, 12.11, -0.099], [-0.021, -0.099, 12.348]], "sites_fractional": [["B", 0.8795, 0.2811, 0.0433], ["B", 0.8181, 0.8258, 0.2972], ["B", 0.3396, 0.9813, 0.1152], ["N", 0.5723, 0.8693, 0.7064], ["B", 0.6102, 0.7229, 0.1635], ["B", 0.17, 0.7333, 0.8481], ["B", 0.6292, 0.517, 0.8541], ["O", 0.7877, 0.3218, 0.259], ["N", 0.6614, 0.0066, 0.4672], ["O", 0.6022, 0.3733, 0.6454], ["B", 0.7847, 0.848, 0.1033], ["N", 0.9293, 0.4602, 0.8439], ["O", 0.2053, 0.4296, 0.0515], ["O", 0.3894, 0.9689, 0.6754], ["B", 0.7452, 0.6151, 0.2766], ["B", 0.0442, 0.6098, 0.1809], ["O", 0.0969, 0.0271, 0.5782], ["B", 0.02, 0.4433, 0.7611], ["O", 0.2183, 0.8262, 0.8957], ["O", 0.8286, 0.8885, 0.0085], ["B", 0.7494, 0.7175, 0.5679], ["B", 0.1911, 0.9635, 0.2568], ["N", 0.9219, 0.5968, 0.7086], ["B", 0.2109, 0.5281, 0.8474], ["O", 0.5695, 0.9011, 0.3195], ["B", 0.1924, 0.7464, 0.2608], ["B", 0.2966, 0.4177, 0.985], ["B", 0.0831, 0.1149, 0.3101], ["O", 0.0961, 0.7097, 0.2012], ["B", 0.5817, 0.2164, 0.0934], ["O", 0.9947, 0.3756, 0.6725], ["O", 0.2033, 0.0102, 0.7386], ["O", 0.3262, 0.1477, 0.6619], ["O", 0.5691, 0.6032, 0.8137], ["B", 0.4836, 0.9587, 0.2716], ["O", 0.8183, 0.0411, 0.5941], ["N", 0.5825, 0.4245, 0.9161], ["O", 0.9186, 0.4826, 0.5332], ["B", 0.858, 0.5362, 0.7907], ["B", 0.511, 0.3771, 0.5727], ["O", 0.2706, 0.2197, 0.0986], ["B", 0.6393, 0.8064, 0.638], ["O", 0.8412, 0.2061, 0.1134], ["B", 0.2222, 0.1436, 0.1688], ["O", 0.2659, 0.6787, 0.3074], ["N", 0.3959, 0.3606, 0.0153], ["B", 0.881, 0.6926, 0.416], ["B", 0.4237, 0.2145, 0.6524], ["O", 0.7755, 0.511, 0.3083], ["O", 0.645, 0.4211, 0.1811], ["B", 0.9787, 0.4809, 0.1169], ["B", 0.0336, 0.0256, 0.9621], ["O", 0.8327, 0.9546, 0.8277], ["O", 0.847, 0.8629, 0.1964], ["O", 0.1349, 0.1804, 0.2324], ["B", 0.3789, 0.2599, 0.0743], ["B", 0.7175, 0.0744, 0.5463], ["B", 0.7935, 0.1224, 0.6687], ["O", 0.6518, 0.1888, 0.1767], ["B", 0.2127, 0.921, 0.9599], ["B", 0.3969, 0.4865, 0.4512], ["B", 0.4991, 0.4346, 0.0025], ["O", 0.1421, 0.2707, 0.4786], ["B", 0.9083, 0.3931, 0.9322], ["O", 0.9444, 0.2942, 0.5016], ["N", 0.4767, 0.9137, 0.8528], ["O", 0.4987, 0.7395, 0.178], ["B", 0.5745, 0.9953, 0.3882], ["N", 0.2559, 0.034, 0.1825], ["O", 0.6722, 0.8443, 0.8891], ["B", 0.1957, 0.4748, 0.1532], ["O", 0.629, 0.2508, 0.9968], ["N", 0.7404, 0.5486, 0.806], ["B", 0.7884, 0.2308, 0.8299], ["B", 0.4614, 0.8265, 0.1209], ["O", 0.4841, 0.0499, 0.3452], ["B", 0.1161, 0.9319, 0.5334], ["B", 0.7261, 0.9033, 0.4586], ["N", 0.6542, 0.6211, 0.2], ["N", 0.6995, 0.8171, 0.5328], ["O", 0.51, 0.2131, 0.7275], ["B", 0.7594, 0.237, 0.1874], ["O", 0.9934, 0.7164, 0.4085], ["N", 0.2888, 0.4388, 0.4802], ["O", 0.2893, 0.5059, 0.215], ["O", 0.2162, 0.8568, 0.2691], ["B", 0.4158, 0.8971, 0.9516], ["O", 0.1308, 0.4768, 0.7795], ["B", 0.3069, 0.0414, 0.6944], ["O", 0.2183, 0.6367, 0.8751], ["N", 0.081, 0.4974, 0.183], ["O", 0.8063, 0.9028, 0.3781], ["O", 0.498, 0.4641, 0.5061], ["B", 0.3171, 0.5813, 0.2977], ["B", 0.2164, 0.3558, 0.4804], ["O", 0.0026, 0.0345, 0.747], ["N", 0.6883, 0.7017, 0.6678], ["B", 0.5841, 0.8671, 0.8253], ["B", 0.934, 0.5843, 0.5892], ["B", 0.6706, 0.6279, 0.7544], ["O", 0.4527, 0.8125, 0.0125], ["N", 0.837, 0.1461, 0.7729], ["O", 0.5204, 0.5191, 0.0764], ["B", 0.0646, 0.7368, 0.5022], ["B", 0.098, 0.0265, 0.6947], ["O", 0.9371, 0.5857, 0.1277], ["O", 0.701, 0.1676, 0.6129], ["O", 0.4678, 0.2021, 0.1101], ["O", 0.8343, 0.6605, 0.5197], ["O", 0.0828, 0.7346, 0.7761], ["O", 0.8567, 0.2777, 0.9256], ["B", 0.6061, 0.2861, 0.717], ["N", 0.1115, 0.9646, 0.9905], ["B", 0.7344, 0.4185, 0.2536], ["B", 0.0259, 0.6696, 0.7], ["O", 0.6757, 0.8007, 0.1089], ["B", 0.6309, 0.3197, 0.9091], ["B", 0.6036, 0.5212, 0.1536], ["O", 0.0057, 0.1584, 0.3792], ["N", 0.4312, 0.9292, 0.1713], ["N", 0.0417, 0.6598, 0.5849], ["B", 0.9098, 0.0535, 0.8191], ["O", 0.4049, 0.5602, 0.3672], ["N", 0.3267, 0.9602, 0.0009], ["B", 0.4675, 0.9231, 0.736], ["O", 0.1072, 0.0067, 0.3196], ["B", 0.9529, 0.3863, 0.5701], ["N", 0.1371, 0.8337, 0.5059], ["B", 0.0275, 0.2412, 0.4527], ["N", 0.9292, 0.3933, 0.0464], ["N", 0.8058, 0.7091, 0.3262], ["N", 0.6885, 0.2868, 0.8104], ["O", 0.4311, 0.2877, 0.5698], ["O", 0.2941, 0.4641, 0.8857], ["O", 0.9573, 0.0894, 0.9281], ["B", 0.7797, 0.8972, 0.9073]]}, "run_times": ["r²SCAN and HSE06 on the channel's crystal in our DFT code (8 atoms): 8 s on 16 vCPUs (Intel Xeon).", "melt, quench and vibrations of the glass with PET-MAD, 6 runs (136 atoms): 3,403 to 3,578 s each on 4 vCPUs (AMD EPYC).", "r²SCAN relaxation of the glass in our DFT code, 6 runs (136 atoms): 225 to 454 s each on 16 vCPUs (AMD EPYC).", "levels of the glass in our DFT code, once with HSE06 and twice with dielectric-dependent PBE0, 6 runs (136 atoms): 219 to 426 s each on 16 vCPUs (AMD EPYC, Intel Xeon).", "melt and quench of the insulator on the channel with PET-MAD, 10 runs (312 atoms): 802 to 2,754 s each on 16 vCPUs (AMD EPYC, Intel Xeon).", "r²SCAN relaxation of the stack in our DFT code, 10 runs (408 atoms): 180 to 572 s each on 16 vCPUs (Intel Xeon)."]}